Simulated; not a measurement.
{"formula": "Li6OsO6", "space_group": "R-3", "property": "magnetic ordering temperature, exchange couplings and magnons", "method": {"name": "r²SCAN linear response, with a classical Monte Carlo", "program": "The DFT code and UppASD 6.0.2"}, "notes": ["These values belong to the calculated collinear order, which may well not be the real one, and another order would have others.", "The spins are turned slightly, with all the electrons free to relax, and the energy is mapped on E = −Σ J e·e over pairs of unit vectors, so a positive J favours parallel spins.", "The model leaves out anisotropy, which can hold a collinear order against a small gain.", "The Curie–Weiss temperature is much rougher than an ordering temperature, and can have the wrong sign where couplings compete.", "A coupling's neighbours are the number of such pairs that an atom of its first site has, on average.", "With the same couplings, quantum spins S would have mean-field and Curie–Weiss temperatures (S + 1)/S times as large as these classical ones.", "The values leave out spin–orbit coupling.", "The remaining notes are on the crystal's structure and ground state.", "The magnetic orders were compared without spin–orbit coupling, which is strong on Os, and can change which is lowest.", "r²SCAN can choose the wrong magnetic order, or give one to a crystal that really has none."], "caution": "Some of these results are doubtful; see the notes after them.", "values": {"neel_temperature_K": null, "mean_field_temperature_K": null, "curie_weiss_temperature_K": 92, "model_keeps_the_order": false, "magnon_bandwidth_meV": null, "mean_spins_with_what_they_induce_μB": {"Os": 1.98}, "chief_couplings": [{"pair": "Os–Os", "distance_Å": 5.04, "neighbours": 4, "spins": "parallel", "J_meV": 6.62}, {"pair": "Os–Os", "distance_Å": 5.04, "neighbours": 2, "spins": "opposed", "J_meV": -0.57}, {"pair": "Os–Os", "distance_Å": 6.43, "neighbours": 2, "spins": "opposed", "J_meV": -0.38}, {"pair": "Os–Os", "distance_Å": 6.43, "neighbours": 2, "spins": "opposed", "J_meV": -0.28}, {"pair": "Os–Os", "distance_Å": 6.43, "neighbours": 2, "spins": "parallel", "J_meV": 0.13}, {"pair": "Os–Os", "distance_Å": 6.91, "neighbours": 2, "spins": "opposed", "J_meV": -0.2}]}, "structure": {"cell": {"a": 7.77, "c": 6.907}, "sites": [["Li", "18f", 0.0352, 0.2644, 0.6751], ["Os", "3a", 0, 0, 0], ["O", "18f", 0.0563, 0.2245, 0.1624]], "relaxed_in": "r²SCAN", "starting_structure": "a calculated one, made by putting other elements into a structure from the Materials Project or the Crystallography Open Database and relaxing it with the learned potential PET-OMat"}, "ground_state": {"method": "r²SCAN", "program": "dft", "energy_above_hull_meV_per_atom": 0, "magnetic_order": "antiferromagnetic"}, "notes_on_the_results": {"notes": ["In this calculation it is an insulator, with a gap of 0.23 eV. That is judged on a k-mesh, between whose points so narrow a gap may close. The moment on O (0.14 μB) counts as induced, and not as a spin. Induced moments are by Hirshfeld's partitioning.", "All of one atom's couplings add up to: Os +29.3 meV. In such a sum each counts as positive where it favours this order. The model fades them out between 7 and 14 Å, and each sum is of the faded ones, though the chief couplings are given whole. Pairs that the crystal's symmetry relates have different couplings in this order, which no Heisenberg model on a rigid lattice would give. One cause may be that the order strains the cell, so that the pairs' lengths differ from those listed by up to 0.08 Å. The couplings are therefore averaged for all but the magnons, and then add up to: Os +8.85 meV. In the model, parallel spins lie 7.5 meV per spin below this order, with the structure held.", "Cooled in UppASD, the model ends in another collinear order, 7.5 meV per spin below this order. That gain is 62.8% of the cooled state's energy. In that state the Os–Os pairs at 5.04 Å that are opposed in this order have a mean cosine of +1.00, and the Os–Os pairs at 6.43 Å that are opposed in this order have a mean cosine of +1.00.", "In a classical Monte Carlo (UppASD) the cooled state orders at 64 K, against 92 K in mean field. Since that state isn't the collinear order that was calculated, neither of its temperatures is given as a value. Couplings from small turns may not hold so far from the calculated order, so they suggest only that turning some spins would lower it.", "The response is on a k-mesh of 140 points, with a smearing of 0.05 eV.", "The remaining notes are on the crystal's structure and ground state.", "In its magnetic order, a distortion strains the crystal by up to 1.3% and shifts atoms by up to 0.05 Å, which is averaged out in the structure that is given.", "Without a U, the gap in r²SCAN of a compound with moments on an open d shell can be several times too narrow."]}, "run_times": {"this_property": ["r²SCAN single point (26 atoms, 80 k-points, spin-polarised, light settings): 11 s on 16 vCPUs (Intel Xeon).", "r²SCAN single point with exchange couplings (26 atoms, 140 k-points, spin-polarised): 2.0 min on 16 vCPUs (Intel Xeon).", "UppASD, classical Heisenberg Monte Carlo temperature scan with the model's ground state and spin waves (2 spins and 94 couplings per cell, supercells of some thousands of spins): 2.1 min on 2 vCPUs (AMD EPYC).", "Together these used 39 vCPU-minutes."]}}